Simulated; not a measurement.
{"formula": "Zn2CoWO6", "space_group": "R3", "property": "electric field gradients and quadrupole couplings", "method": {"name": "r²SCAN+U (U = 2.3 eV on Co and 3 eV on W)", "program": "dft", "known_error": "In our tests on 74 crystals, none a known magnet or with a U, 83 quadrupole couplings lay typically 10% from the measured ones, but small ones can be far off, and in four salts with nearly degenerate d orbitals Fe's Mössbauer splittings were mostly 1.6 to 3 times too large."}, "notes": ["The gradients are for atoms at rest. Vzz is the tensor's principal value of largest size. A coupling is the size of eQVzz/h, for the isotope's tabulated quadrupole moment Q (Stone, IAEA, INDC(NDS)-0833, 2021). A site's number counts its element's sites in the structure's order.", "Spin–orbit coupling is left out, which can move the gradients at and beside W. In our tests it moved some heavy elements' by next to nothing, and Bi's in Bi₂Se₃ by over half.", "We haven't compared a gradient at W with measurement, so the known error doesn't cover it.", "The gradients are those of the magnetic state, whose order, uneven filling of the orbitals or slight distortion can give a site a gradient or an asymmetry that the structure's symmetry forbids. Where it makes a site's atoms differ, the largest is given. An NQR line leaves out the hyperfine field of that order, which would split it.", "The remaining notes are on the crystal's structure and ground state.", "In our tests on oxides, the gap in r²SCAN with a U missed measured ones by 0.5 eV on average, and was about as often too wide as too narrow.", "r²SCAN+U can choose the wrong magnetic order, or give one to a crystal that really has none."], "caution": "The crystal's structure or ground state is in some doubt; see the notes after the results.", "structure": {"cell": {"a": 5.184, "c": 13.841}, "sites": [["Zn", "3a", 0, 0, 0], ["Zn", "3a", 0, 0, 0.4615], ["Co", "3a", 0, 0, 0.7103], ["W", "3a", 0, 0, 0.2124], ["O", "9b", 0.0147, 0.645, 0.9471], ["O", "9b", 0.0494, 0.3676, 0.7831]], "relaxed_in": "r²SCAN+U (U = 2.3 eV on Co and 3 eV on W)", "starting_structure": "a calculated one from the Materials Project"}, "values": {"sites": {"Zn1": {"Vzz_1e21_V_per_m2": 2.56, "asymmetry": 0.0, "isotope": "67Zn", "quadrupole_coupling_size_MHz": 7.54, "highest_NQR_line_MHz": 2.26}, "Zn2": {"Vzz_1e21_V_per_m2": 15.8, "asymmetry": 0.0, "isotope": "67Zn", "quadrupole_coupling_size_MHz": 46.5, "highest_NQR_line_MHz": 14.0}, "Co": {"Vzz_1e21_V_per_m2": 9.59, "asymmetry": 0.0, "Vzz_axis": "along c", "isotope": "59Co", "quadrupole_coupling_size_MHz": 97.4, "highest_NQR_line_MHz": 20.9}, "W": {"Vzz_1e21_V_per_m2": 0.086, "asymmetry": 0.0}, "O1": {"Vzz_1e21_V_per_m2": -2.8, "asymmetry": 0.63, "isotope": "17O", "quadrupole_coupling_size_MHz": 1.73, "highest_NQR_line_MHz": 0.488}, "O2": {"Vzz_1e21_V_per_m2": -3.88, "asymmetry": 0.3, "isotope": "17O", "quadrupole_coupling_size_MHz": 2.4, "highest_NQR_line_MHz": 0.708}}}, "ground_state": {"method": "r²SCAN+U", "program": "dft", "energy_above_hull_meV_per_atom": 57, "magnetic_order": "antiferromagnetic"}, "notes_on_the_results": {"notes": ["By Löwdin's projections, Co's d orbitals hold 7.21 electrons, and dxy + dx²−y² − (dxz + dyz)/2 − dz² is +0.33, with z along the axis of Vzz. These counts move charge from anions to cations, so they compare only between sites with like neighbours, and to about 0.03 electron. A positive imbalance makes Vzz more positive, but uneven p orbitals, which aren't counted, often outweigh it.", "The remaining notes are on the crystal's structure and ground state.", "The crystal's relaxation began in space group P1 with 10 atoms in the primitive cell, and ended within 0.03 Å of the higher symmetry of space group R3.", "The electrons with a U may settle in several states, and this is the lowest that a search found in this cell."]}, "run_times": {"this_property": ["r²SCAN+U single point with electric field gradients (20 atoms, 196 k-points, spin-polarised): 85 s on 16 vCPUs (Intel Xeon).", "r²SCAN+U single point (20 atoms, 196 k-points, spin-polarised): 98 s on 16 vCPUs (Intel Xeon).", "Together these used 49 vCPU-minutes."]}}